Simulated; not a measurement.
{"formula": "MgMoO4·H2O", "space_group": "P-1", "property": "point defect", "of": {"defect": "interstitial Mg"}, "method": {"name": "DD-RSH-CAM supercell at one k-point, with the atoms held where r²SCAN left them after a search in PBEsol, and corrected for its size", "program": "VASP 6.6.1, with our DFT code for the band gap and the permittivities, and pydefect 0.10.1 for the correction"}, "notes": ["Charges from +2 to −2 were calculated, in a supercell of 90 atoms whose images lie 9.8 Å apart. There, at one mean-value k-point, away from Γ, VASP relaxed 13 defect structures with PBEsol, and then, with r²SCAN, the best at each charge that the defect held. A relaxation stops, often at its first step in the second functional, once it is predicted to gain under 4 meV more in the first or 8 meV in the second, and that gain is counted. One that runs out of steps may have up to 50 meV left. The size correction (after Kumagai and Oba) uses a static permittivity of 5.4 to 7.4 by axis.", "A charge more negative than 0 would be unusual for this defect, and isn't counted.", "Each charge's spin was chosen at a k-point that splits degenerate levels, and in PBEsol unless another came close there, so a higher one may be the true one. Only its likeliest places were calculated, so a lower one may have been missed. Only the nearest neighbours are listed, so longer bonds may be left out.", "The remaining notes are on the crystal's structure and ground state.", "In a wide-gap oxide of Ti, V, Nb, Ta, Mo or W, the gap in r²SCAN is typically 0 to 15% below the measured edge of absorption, by our tests."], "caution": "Some of these results are doubtful; see the notes after them.", "values": {"host_band_gap_eV": 8.1, "stable_charges": [2, 1, 0], "further_charges_may_be_stable": true, "transition_levels": [{"charges": "+2/+1", "above_valence_band_eV": 5.21, "below_conduction_band_eV": 2.89}, {"charges": "+1/0", "above_valence_band_eV": 5.68, "below_conduction_band_eV": 2.42}]}, "structure": {"cell": {"a": 5.656, "b": 5.832, "c": 6.889, "alpha": 100.8, "beta": 95.12, "gamma": 106.34}, "sites": [["Mg", "2i", 0.1405, 0.2092, 0.1937], ["Mo", "2i", 0.2449, 0.3787, 0.7489], ["O", "2i", 0.1202, 0.1386, 0.8758], ["O", "2i", 0.1428, 0.2687, 0.4944], ["O", "2i", 0.1425, 0.6342, 0.8303], ["O", "2i", 0.4085, 0.0295, 0.2173], ["O", "2i", 0.4243, 0.5292, 0.2066], ["H", "2i", 0.3691, 0.8525, 0.1895], ["H", "2i", 0.424, 0.9057, 0.8126]], "relaxed_in": "r²SCAN", "starting_structure": "a measured one from the Crystallography Open Database"}, "ground_state": {"method": "r²SCAN", "program": "our DFT code", "energy_above_hull_meV_per_atom": 0, "magnetic_order": "none"}, "notes_on_the_results": {"notes": ["VASP then ran DD-RSH-CAM on five of the defect's structures and on the perfect cell, with the atoms held. Those are the states that were stable in r²SCAN or might become so, and the hybrid hasn't tested any other charge. The valence-band top is the perfect cell's highest level, moved by r²SCAN's step from its k-point to the true top, and the gap of 8.1 eV is DD-RSH-CAM's by our DFT code. DD-RSH-CAM's share of exact exchange falls from 100% at short range to 35% at long range, which is the inverse of the crystal's electronic permittivity, and is half way between at 0.4 Å. Where a band edge is made of d levels whose shell isn't full, DD-RSH-CAM's gap can be far too wide: by 1 to 3 eV in the monoxides from MnO to NiO (Liu et al., 2020, J. Phys.: Condens. Matter 32, 015502). In our tests it is 0.7 eV too wide in TiO₂, whose shell is empty, and in LiCoO₂, whose cobalt has no moment, it is 6.5 eV where HSE06 gives 4.2.", "The study in r²SCAN has these doubts. At a charge of −1, but for the move of the conduction-band bottom to HSE06's, electrons are bound hardly more deeply than in the perfect crystal, if at all, and may lie on the host. So that charge isn't counted. Whether a charge more negative than 0 is stable isn't known, since that turns on an energy that this method can't give. The hybrid ran only on its structures, so a level beside a charge of −1 isn't settled here either.", "As the Fermi level rises through the gap, the defect's charge seems to go from +2 to +1, then 0, then −1. (+2/+1) lies 5.21 eV above the valence-band top and 2.89 eV below the conduction-band bottom. (+1/0) lies 5.68 eV above the valence-band top and 2.42 eV below the conduction-band bottom. (0/−1) isn't settled, and came out 6.69 eV above the valence-band top and 1.41 eV below the conduction-band bottom.", "Counting from the valence-band top, the study from r²SCAN's energies, in HSE06's gap of 5.7 eV, has (+2/+1) at 4.04 eV; (+1/0) at 4.75 eV; (0/−1) at 5.31 eV. That puts (+2/+1) 1.65 eV, (+1/0) 0.94 eV and (0/−1) 0.38 eV below HSE06's conduction-band bottom. Not all of that study's levels are settled.", "At a charge of +2, it has 5 O at 2.08 to 2.17 Å, and one H atom has moved 0.9 Å away from it. At a charge of +1, with one unpaired electron and 89% of the atoms' spin on one Mo, it has 5 O at 2.01 to 2.23 Å, and one H atom has moved 0.9 Å away from it. At a charge of 0, with two unpaired electrons and 88% of the atoms' spin on two Mo, it has 5 O at 1.96 to 2.27 Å and 1 H at 2.31 Å. At a charge of −1, with three unpaired electrons and 87% of the atoms' spin on three Mo, it has 5 O at 1.99 to 2.34 Å and 1 H at 2.32 Å.", "At a charge of −1, DD-RSH-CAM leaves a force of 1.7 eV/Å, net of any in the perfect cell, on an atom, so that state might gain up to some tenths of an eV by relaxing.", "At a charge of −1 the defect has more electrons than its kind usually holds. The extra electrons may be trapped on the host's atoms beside it, and no run shows whether they would be lower if trapped far away."], "on_the_method": {"known_error": "This sort of defect wasn't checked systematically, but donors' levels deeper than 0.1 eV were 0.4 eV from measured ones on average, and anion vacancies' 0.2 eV."}}, "run_times": {"this_property": ["Our DFT code, r²SCAN DFPT permittivity and Born charges with their ground state (18 atoms, 48 k-points, further k-points of its own for the field's response): 13 s on 16 vCPUs (AMD EPYC).", "Our DFT code, RPA@r²SCAN dielectric matrix at one q-point with its ground state (18 atoms, 4 k-points, 883 empty bands, 150 eV screening cutoff): 14 s on 16 vCPUs (AMD EPYC).", "Our DFT code, DD-RSH-CAM single point (18 atoms, 30 k-points): 54 s on 16 vCPUs (Intel Xeon).", "Our DFT code, DD-RSH-CAM's screened stand-in single point with band energies (18 atoms, 30 k-points, bands at 4 k-points): 97 s on 16 vCPUs (Intel Xeon).", "Our DFT code, r²SCAN single point (18 atoms, 48 k-points): 9 s on 4 vCPUs (AMD EPYC).", "Our DFT code, HSE06 single point with band energies (18 atoms, 30 k-points, bands at 4 k-points): 66 s on 16 vCPUs (AMD EPYC).", "Our DFT code, r²SCAN single point with band energies (18 atoms, 100 k-points, bands at 4 k-points): 9 s on 16 vCPUs (AMD EPYC).", "Our DFT code, r²SCAN DFPT Γ-point phonons, permittivity and Born charges with their ground state (18 atoms, 48 k-points, further k-points of its own for the field's response): 34 s on 16 vCPUs (AMD EPYC).", "pydefect, finite-size charge corrections, 18 runs: 2 to 3 s each on 4 vCPUs, summing to 40 s.", "Its runs, timed or not, include those on the perfect crystal, and the semilocal search for the defect's structures."]}}